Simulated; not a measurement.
{"material": "amorphous BYO₃ on GaN", "family": "amorphous insulators on GaN and silicon carbide", "design": {"channel": "GaN", "host": "Y", "guest": "B", "share": 0.5, "nitrogen": 0}, "what": "one periodic stack of amorphous BYO₃ and GaN(0001), with two interfaces", "formula": "Ga120Y24B24H18N120O81", "method": "Quenched from the melt with the learned potential PET-MAD, and partly relaxed in r²SCAN with the channel's inner planes held. The barriers use this stack's line-up, HSE06 edges for the channel, and dielectric-dependent PBE0 edges for the vibrating glass. The channel is two mirrored halves, whose backs are capped with hydrogen and face each other across a gap.", "check_against_measurements": {"summary": "Barriers for holes were compared with 18 photoemission values from three groups, mostly of simple oxides on GaN. A change of insulator within one group's values was 0.63 eV off, against 1.03 eV for predicting no change, but among the metal oxides alone it was hardly better than predicting no change. Barriers for electrons failed the same check (1.6 eV off, no better than no change), and oxynitrides, the interface's own dipole and the other properties are unchecked.", "properties": {"barrier for holes": {"bar": "missed, with an error in a change of 0.63 eV, where 0.5 was allowed and predicting no change gives 1.03", "least_change_taken_as_resolved": "0.65 eV"}}, "failed": {"barrier for electrons": "an error in a change of 1.63 eV, against a bar of 0.50 and 1.60 for predicting no change"}}, "known_limit": "Against 12 measured cases on GaN and SiC, ten of this method's conduction edges were within about 0.8 eV, as often high as low. MgO's was about 3 eV too low, and that of an oxide of Al and Ti 1.5 eV too high. So a change in the barrier for electrons between insulators was no better than predicting none.", "caveats": ["By our own rule, a cell is partly crystallised if its cations' strongest Bragg peak is over half a perfect crystal's. Glassy ones have 0.15 to 0.4 of it, and some lie between.", "The hybrid's gaps of these glasses can miss those of real films by about 2 eV either way. Silica's is 9.9 eV against a measured 8.9 (Afanas'ev and Stesmans, 2000), and MgO's barriers on GaN are 2.3 eV for holes and 0.1 for electrons, against a measured 1.2 and 2.8 (Supardan and colleagues, 2019)."], "quench_ps": 13.8, "partly_crystallised": false, "strongest_bragg_peak_of_the_cations": 0.15, "barriers_ev": {"electrons": 2.845, "holes": 1.198}, "r2scan_gap_at_one_k_point_ev": 1.995, "largest_force_left_ev_angstrom": 0.085, "structure_from_learned_potential": {"lattice_angstrom": [[9.567, 5.524, 0.0], [-9.567, 5.524, 0.0], [0.0, 0.0, 46.11]], "sites_fractional": [["Ga", 0.9974, 0.5007, 0.6066], ["Ga", 0.163, 0.8312, 0.6074], ["Ga", 0.9946, 0.9976, 0.6076], ["Ga", 0.1676, 0.3368, 0.6082], ["Ga", 0.3361, 0.6675, 0.6062], ["Ga", 0.3252, 0.1625, 0.6114], ["Ga", 0.4976, 0.4925, 0.6107], ["Ga", 0.6676, 0.8395, 0.608], ["Ga", 0.4904, 0.9926, 0.6075], ["Ga", 0.6613, 0.3268, 0.6091], ["Ga", 0.8309, 0.664, 0.6071], ["Ga", 0.8278, 0.1598, 0.6048], ["N", 0.1667, 0.6656, 0.5942], ["N", 0.3267, 0.9986, 0.5947], ["N", 0.1629, 0.1666, 0.595], ["N", 0.336, 0.5008, 0.5944], ["N", 0.5008, 0.8332, 0.5933], ["N", 0.4943, 0.3264, 0.5954], ["N", 0.6636, 0.6664, 0.5968], ["N", 0.8317, 0.9975, 0.5921], ["N", 0.6587, 0.1596, 0.5942], ["N", 0.8279, 0.4962, 0.594], ["N", 0.9971, 0.8312, 0.5939], ["N", 0.9964, 0.333, 0.595], ["Ga", 0.167, 0.667, 0.5517], ["Ga", 0.3325, 0.0007, 0.5523], ["Ga", 0.1669, 0.1666, 0.5527], ["Ga", 0.3343, 0.4999, 0.5522], ["Ga", 0.5008, 0.8339, 0.5515], ["Ga", 0.4987, 0.332, 0.553], ["Ga", 0.6656, 0.6664, 0.5529], ["Ga", 0.8333, 0.9992, 0.5509], ["Ga", 0.6649, 0.1659, 0.5519], ["Ga", 0.832, 0.4991, 0.5518], ["Ga", 0.9998, 0.8334, 0.5518], ["Ga", 0.0003, 0.3335, 0.5519], ["N", 0.0, 0.5, 0.5383], ["N", 0.1667, 0.8333, 0.5383], ["N", 0.0, 0.0, 0.5383], ["N", 0.1667, 0.3333, 0.5383], ["N", 0.3333, 0.6667, 0.5383], ["N", 0.3333, 0.1667, 0.5383], ["N", 0.5, 0.5, 0.5383], ["N", 0.6667, 0.8333, 0.5383], ["N", 0.5, 0.0, 0.5383], ["N", 0.6667, 0.3333, 0.5383], ["N", 0.8333, 0.6667, 0.5383], ["N", 0.8333, 0.1667, 0.5383], ["Ga", 0.0, 0.5, 0.4958], ["Ga", 0.1667, 0.8333, 0.4958], ["Ga", 0.0, 0.0, 0.4958], ["Ga", 0.1667, 0.3333, 0.4958], ["Ga", 0.3333, 0.6667, 0.4958], ["Ga", 0.3333, 0.1667, 0.4958], ["Ga", 0.5, 0.5, 0.4958], ["Ga", 0.6667, 0.8333, 0.4958], ["Ga", 0.5, 0.0, 0.4958], ["Ga", 0.6667, 0.3333, 0.4958], ["Ga", 0.8333, 0.6667, 0.4958], ["Ga", 0.8333, 0.1667, 0.4958], ["N", 0.1667, 0.6667, 0.482], ["N", 0.3333, 1.0, 0.482], ["N", 0.1667, 0.1667, 0.482], ["N", 0.3333, 0.5, 0.482], ["N", 0.5, 0.8333, 0.482], ["N", 0.5, 0.3333, 0.482], ["N", 0.6667, 0.6667, 0.482], ["N", 0.8333, 1.0, 0.482], ["N", 0.6667, 0.1667, 0.482], ["N", 0.8333, 0.5, 0.482], ["N", 0.0, 0.8333, 0.482], ["N", 1.0, 0.3333, 0.482], ["Ga", 0.1667, 0.6667, 0.4395], ["Ga", 0.3333, 1.0, 0.4395], ["Ga", 0.1667, 0.1667, 0.4395], ["Ga", 0.3333, 0.5, 0.4395], ["Ga", 0.5, 0.8333, 0.4395], ["Ga", 0.5, 0.3333, 0.4395], ["Ga", 0.6667, 0.6667, 0.4395], ["Ga", 0.8333, 1.0, 0.4395], ["Ga", 0.6667, 0.1667, 0.4395], ["Ga", 0.8333, 0.5, 0.4395], ["Ga", 0.0, 0.8333, 0.4395], ["Ga", 1.0, 0.3333, 0.4395], ["N", 0.0, 0.5, 0.4256], ["N", 0.1667, 0.8333, 0.4256], ["N", 0.0, 0.0, 0.4256], ["N", 0.1667, 0.3333, 0.4256], ["N", 0.3333, 0.6667, 0.4256], ["N", 0.3333, 0.1667, 0.4256], ["N", 0.5, 0.5, 0.4256], ["N", 0.6667, 0.8333, 0.4256], ["N", 0.5, 0.0, 0.4256], ["N", 0.6667, 0.3333, 0.4256], ["N", 0.8333, 0.6667, 0.4256], ["N", 0.8333, 0.1667, 0.4256], ["Ga", 0.0, 0.5, 0.3832], ["Ga", 0.1667, 0.8333, 0.3832], ["Ga", 0.0, 0.0, 0.3832], ["Ga", 0.1667, 0.3333, 0.3832], ["Ga", 0.3333, 0.6667, 0.3832], ["Ga", 0.3333, 0.1667, 0.3832], ["Ga", 0.5, 0.5, 0.3832], ["Ga", 0.6667, 0.8333, 0.3832], ["Ga", 0.5, 0.0, 0.3832], ["Ga", 0.6667, 0.3333, 0.3832], ["Ga", 0.8333, 0.6667, 0.3832], ["Ga", 0.8333, 0.1667, 0.3832], ["N", 0.1667, 0.6667, 0.3693], ["N", 0.3333, 1.0, 0.3693], ["N", 0.1667, 0.1667, 0.3693], ["N", 0.3333, 0.5, 0.3693], ["N", 0.5, 0.8333, 0.3693], ["N", 0.5, 0.3333, 0.3693], ["N", 0.6667, 0.6667, 0.3693], ["N", 0.8333, 1.0, 0.3693], ["N", 0.6667, 0.1667, 0.3693], ["N", 0.8333, 0.5, 0.3693], ["N", 0.0, 0.8333, 0.3693], ["N", 1.0, 0.3333, 0.3693], ["H", 0.3333, 1.0, 0.3472], ["H", 0.1667, 0.1667, 0.3472], ["H", 0.3333, 0.5, 0.3472], ["H", 0.5, 0.8333, 0.3472], ["H", 0.6667, 0.6667, 0.3472], ["H", 0.6667, 0.1667, 0.3472], ["H", 0.8333, 0.5, 0.3472], ["H", 0.0, 0.8333, 0.3472], ["H", 1.0, 0.3333, 0.3472], ["Ga", 0.002, 0.5043, 0.0014], ["Ga", 0.1674, 0.8287, 0.0], ["Ga", 0.9971, 0.9953, 0.9993], ["Ga", 0.1712, 0.3293, 0.0013], ["Ga", 0.3345, 0.6628, 0.0008], ["Ga", 0.3324, 0.1675, 0.0035], ["Ga", 0.4999, 0.5016, 1.0], ["Ga", 0.6674, 0.8326, 0.0009], ["Ga", 0.503, 0.0006, 0.9976], ["Ga", 0.6655, 0.3338, 0.9965], ["Ga", 0.8315, 0.6668, 0.9997], ["Ga", 0.833, 0.1651, 0.9982], ["N", 0.1705, 0.6653, 0.0151], ["N", 0.3345, 0.9983, 0.0128], ["N", 0.1607, 0.1596, 0.0149], ["N", 0.3323, 0.4958, 0.0152], ["N", 0.5008, 0.8339, 0.0132], ["N", 0.5025, 0.336, 0.014], ["N", 0.6656, 0.6658, 0.0146], ["N", 0.8337, 0.0011, 0.0142], ["N", 0.6681, 0.169, 0.0126], ["N", 0.8312, 0.4996, 0.013], ["N", 0.0013, 0.8308, 0.0139], ["N", 0.0027, 0.334, 0.0121], ["Ga", 0.1674, 0.6666, 0.0567], ["Ga", 0.3339, 0.9989, 0.0559], ["Ga", 0.1649, 0.1651, 0.0569], ["Ga", 0.3336, 0.4996, 0.0568], ["Ga", 0.5005, 0.834, 0.0559], ["Ga", 0.502, 0.335, 0.0561], ["Ga", 0.6665, 0.6665, 0.0565], ["Ga", 0.8337, 0.0006, 0.0561], ["Ga", 0.667, 0.1674, 0.0551], ["Ga", 0.832, 0.4997, 0.0557], ["Ga", 0.0001, 0.833, 0.056], ["Ga", 0.0, 0.333, 0.0556], ["N", 0.0, 0.5, 0.0702], ["N", 0.1667, 0.8333, 0.0702], ["N", 0.0, 0.0, 0.0702], ["N", 0.1667, 0.3333, 0.0702], ["N", 0.3333, 0.6667, 0.0702], ["N", 0.3333, 0.1667, 0.0702], ["N", 0.5, 0.5, 0.0702], ["N", 0.6667, 0.8333, 0.0702], ["N", 0.5, 0.0, 0.0702], ["N", 0.6667, 0.3333, 0.0702], ["N", 0.8333, 0.6667, 0.0702], ["N", 0.8333, 0.1667, 0.0702], ["Ga", 0.0, 0.5, 0.1127], ["Ga", 0.1667, 0.8333, 0.1127], ["Ga", 0.0, 0.0, 0.1127], ["Ga", 0.1667, 0.3333, 0.1127], ["Ga", 0.3333, 0.6667, 0.1127], ["Ga", 0.3333, 0.1667, 0.1127], ["Ga", 0.5, 0.5, 0.1127], ["Ga", 0.6667, 0.8333, 0.1127], ["Ga", 0.5, 0.0, 0.1127], ["Ga", 0.6667, 0.3333, 0.1127], ["Ga", 0.8333, 0.6667, 0.1127], ["Ga", 0.8333, 0.1667, 0.1127], ["N", 0.1667, 0.6667, 0.1265], ["N", 0.3333, 1.0, 0.1265], ["N", 0.1667, 0.1667, 0.1265], ["N", 0.3333, 0.5, 0.1265], ["N", 0.5, 0.8333, 0.1265], ["N", 0.5, 0.3333, 0.1265], ["N", 0.6667, 0.6667, 0.1265], ["N", 0.8333, 1.0, 0.1265], ["N", 0.6667, 0.1667, 0.1265], ["N", 0.8333, 0.5, 0.1265], ["N", 0.0, 0.8333, 0.1265], ["N", 1.0, 0.3333, 0.1265], ["Ga", 0.1667, 0.6667, 0.169], ["Ga", 0.3333, 1.0, 0.169], ["Ga", 0.1667, 0.1667, 0.169], ["Ga", 0.3333, 0.5, 0.169], ["Ga", 0.5, 0.8333, 0.169], ["Ga", 0.5, 0.3333, 0.169], ["Ga", 0.6667, 0.6667, 0.169], ["Ga", 0.8333, 1.0, 0.169], ["Ga", 0.6667, 0.1667, 0.169], ["Ga", 0.8333, 0.5, 0.169], ["Ga", 0.0, 0.8333, 0.169], ["Ga", 1.0, 0.3333, 0.169], ["N", 0.0, 0.5, 0.1829], ["N", 0.1667, 0.8333, 0.1829], ["N", 0.0, 0.0, 0.1829], ["N", 0.1667, 0.3333, 0.1829], ["N", 0.3333, 0.6667, 0.1829], ["N", 0.3333, 0.1667, 0.1829], ["N", 0.5, 0.5, 0.1829], ["N", 0.6667, 0.8333, 0.1829], ["N", 0.5, 0.0, 0.1829], ["N", 0.6667, 0.3333, 0.1829], ["N", 0.8333, 0.6667, 0.1829], ["N", 0.8333, 0.1667, 0.1829], ["Ga", 0.0, 0.5, 0.2253], ["Ga", 0.1667, 0.8333, 0.2253], ["Ga", 0.0, 0.0, 0.2253], ["Ga", 0.1667, 0.3333, 0.2253], ["Ga", 0.3333, 0.6667, 0.2253], ["Ga", 0.3333, 0.1667, 0.2253], ["Ga", 0.5, 0.5, 0.2253], ["Ga", 0.6667, 0.8333, 0.2253], ["Ga", 0.5, 0.0, 0.2253], ["Ga", 0.6667, 0.3333, 0.2253], ["Ga", 0.8333, 0.6667, 0.2253], ["Ga", 0.8333, 0.1667, 0.2253], ["N", 0.1667, 0.6667, 0.2392], ["N", 0.3333, 1.0, 0.2392], ["N", 0.1667, 0.1667, 0.2392], ["N", 0.3333, 0.5, 0.2392], ["N", 0.5, 0.8333, 0.2392], ["N", 0.5, 0.3333, 0.2392], ["N", 0.6667, 0.6667, 0.2392], ["N", 0.8333, 1.0, 0.2392], ["N", 0.6667, 0.1667, 0.2392], ["N", 0.8333, 0.5, 0.2392], ["N", 0.0, 0.8333, 0.2392], ["N", 1.0, 0.3333, 0.2392], ["H", 0.3333, 1.0, 0.2613], ["H", 0.1667, 0.1667, 0.2613], ["H", 0.3333, 0.5, 0.2613], ["H", 0.5, 0.8333, 0.2613], ["H", 0.6667, 0.6667, 0.2613], ["H", 0.6667, 0.1667, 0.2613], ["H", 0.8333, 0.5, 0.2613], ["H", 0.0, 0.8333, 0.2613], ["H", 1.0, 0.3333, 0.2613], ["O", 0.6254, 0.4236, 0.7754], ["O", 0.7437, 0.3014, 0.7709], ["B", 0.3947, 0.8134, 0.6606], ["O", 0.9085, 0.9268, 0.8237], ["B", 0.4034, 0.5727, 0.9489], ["B", 0.288, 0.2745, 0.9492], ["O", 0.4083, 0.4285, 0.8215], ["O", 0.6043, 0.0376, 0.8042], ["O", 0.8328, 0.0837, 0.8376], ["O", 0.0427, 0.9671, 0.6983], ["B", 0.559, 0.5866, 0.7126], ["Y", 0.1429, 0.1134, 0.8947], ["O", 0.3741, 0.8145, 0.6897], ["B", 0.2846, 0.5493, 0.8996], ["Y", 0.5392, 0.3175, 0.6837], ["O", 0.6528, 0.3415, 0.9569], ["B", 0.8005, 0.9487, 0.8335], ["Y", 0.5672, 0.957, 0.8538], ["O", 0.6101, 0.6862, 0.6916], ["B", 0.623, 0.215, 0.8804], ["Y", 0.4651, 0.479, 0.769], ["Y", 0.5388, 0.9664, 0.7207], ["Y", 0.9019, 0.7802, 0.7884], ["O", 0.1394, 0.8304, 0.7894], ["O", 0.5996, 0.1045, 0.8992], ["Y", 0.2751, 0.9657, 0.6814], ["O", 0.4638, 0.108, 0.701], ["O", 0.6844, 0.8851, 0.6478], ["O", 0.8315, 0.911, 0.7535], ["B", 0.6253, 0.3026, 0.7791], ["B", 0.7348, 0.0154, 0.6606], ["O", 0.3944, 0.7661, 0.8294], ["O", 0.8484, 0.5735, 0.8735], ["Y", 0.7903, 0.4826, 0.9213], ["O", 0.9607, 0.6264, 0.7695], ["O", 0.0031, 0.6679, 0.9228], ["O", 0.6817, 0.8368, 0.8419], ["B", 0.3326, 0.2881, 0.8291], ["Y", 0.0211, 0.3426, 0.9355], ["O", 0.1764, 0.634, 0.7792], ["O", 0.9861, 0.5332, 0.6478], ["B", 0.8297, 0.8302, 0.9582], ["O", 0.0607, 0.35, 0.8265], ["B", 0.0411, 0.8642, 0.7167], ["O", 0.4787, 0.5176, 0.9606], ["O", 0.0513, 0.0269, 0.7726], ["O", 0.1694, 0.8986, 0.7275], ["O", 0.8763, 0.3634, 0.9068], ["O", 0.4274, 0.5451, 0.7234], ["O", 0.05, 0.9068, 0.8758], ["O", 0.8805, 0.4495, 0.8345], ["O", 0.5894, 0.8366, 0.7464], ["O", 0.3395, 0.8908, 0.862], ["O", 0.1204, 0.7838, 0.6483], ["Y", 0.0563, 0.1564, 0.8146], ["Y", 0.0206, 0.4259, 0.8704], ["B", 0.2766, 0.2829, 0.726], ["O", 0.7199, 0.0329, 0.689], ["Y", 0.6808, 0.9977, 0.9309], ["O", 0.8157, 0.6982, 0.96], ["Y", 0.1078, 0.168, 0.6731], ["O", 0.9179, 0.7379, 0.7162], ["B", 0.6468, 0.7844, 0.896], ["O", 0.8151, 0.1396, 0.6449], ["O", 0.3023, 0.5131, 0.8719], ["O", 0.5099, 0.1821, 0.7896], ["O", 0.4427, 0.9835, 0.7628], ["O", 0.1796, 0.3585, 0.6475], ["B", 0.0901, 0.3522, 0.7242], ["O", 0.1515, 0.2767, 0.7337], ["O", 0.7838, 0.8867, 0.9019], ["Y", 0.4701, 0.1554, 0.9323], ["O", 0.9577, 0.9507, 0.9599], ["O", 0.0509, 0.2531, 0.8964], ["O", 0.6274, 0.6519, 0.8891], ["O", 0.1712, 0.5554, 0.9076], ["B", 0.0571, 0.6646, 0.9491], ["O", 0.156, 0.7853, 0.9613], ["Y", 0.4516, 0.437, 0.8855], ["O", 0.3118, 0.2979, 0.6968], ["Y", 0.7938, 0.4996, 0.74], ["O", 0.0296, 0.3198, 0.6977], ["O", 0.4918, 0.4688, 0.65], ["O", 0.5496, 0.8262, 0.8961], ["Y", 0.1715, 0.8238, 0.8947], ["O", 0.4287, 0.9347, 0.6457], ["O", 0.2695, 0.4889, 0.7763], ["B", 0.095, 0.6988, 0.7793], ["O", 0.3634, 0.6893, 0.6467], ["O", 0.3306, 0.1953, 0.9642], ["O", 0.1925, 0.3107, 0.9601], ["O", 0.3443, 0.64, 0.9617], ["O", 0.9678, 0.9874, 0.6466], ["O", 0.2705, 0.1879, 0.808], ["Y", 0.2744, 0.542, 0.8239], ["O", 0.0012, 0.5282, 0.9609], ["B", 0.9312, 0.034, 0.7666], ["Y", 0.8285, 0.8116, 0.678], ["Y", 0.8367, 0.7691, 0.8654], ["O", 0.0974, 0.4618, 0.7404], ["O", 0.7067, 0.8409, 0.9606], ["O", 0.2921, 0.1318, 0.6508], ["Y", 0.2711, 0.0475, 0.7695], ["O", 0.8705, 0.6689, 0.6484], ["O", 0.7464, 0.3601, 0.7048], ["O", 0.9142, 0.1363, 0.7783], ["O", 0.3841, 0.5526, 0.9187], ["B", 0.5228, 0.057, 0.7859], ["O", 0.6712, 0.3126, 0.648], ["O", 0.6687, 0.6919, 0.77], ["Y", 0.8096, 0.246, 0.8125], ["O", 0.6562, 0.2026, 0.8528], ["O", 0.3499, 0.2605, 0.7465], ["O", 0.5188, 0.0107, 0.9578], ["B", 0.2948, 0.7698, 0.8467], ["O", 0.8458, 0.1677, 0.9584], ["O", 0.6145, 0.5018, 0.7182], ["O", 0.2728, 0.0262, 0.9116], ["O", 0.1662, 0.6523, 0.8505], ["O", 0.5885, 0.3132, 0.8923], ["O", 0.2921, 0.25, 0.8577], ["B", 0.6852, 0.8124, 0.7571], ["Y", 0.8533, 0.3238, 0.673], ["B", 0.9929, 0.6618, 0.65], ["O", 0.839, 0.6427, 0.826], ["B", 0.1806, 0.5263, 0.7646], ["O", 0.326, 0.2906, 0.9204], ["Y", 0.362, 0.5199, 0.6751], ["B", 0.8541, 0.5499, 0.844]]}, "structure_after_r2scan": {"lattice_angstrom": [[9.567, 5.524, 0.0], [-9.567, 5.524, 0.0], [0.0, 0.0, 46.11]], "sites_fractional": [["Ga", 0.9989, 0.5004, 0.6073], ["Ga", 0.1641, 0.8309, 0.6079], ["Ga", 0.9963, 0.9959, 0.6078], ["Ga", 0.1692, 0.3382, 0.6082], ["Ga", 0.3375, 0.6679, 0.6064], ["Ga", 0.3263, 0.1626, 0.6115], ["Ga", 0.4998, 0.4934, 0.6112], ["Ga", 0.6698, 0.8428, 0.6086], ["Ga", 0.4922, 0.9931, 0.6075], ["Ga", 0.664, 0.3271, 0.6104], ["Ga", 0.8325, 0.6639, 0.6075], ["Ga", 0.8334, 0.163, 0.6052], ["N", 0.1679, 0.6656, 0.5945], ["N", 0.328, 0.9984, 0.5948], ["N", 0.164, 0.167, 0.5952], ["N", 0.3384, 0.5017, 0.5945], ["N", 0.5023, 0.8338, 0.5933], ["N", 0.497, 0.3269, 0.5959], ["N", 0.6661, 0.6688, 0.5973], ["N", 0.8344, 0.9989, 0.5923], ["N", 0.6621, 0.1601, 0.5949], ["N", 0.8295, 0.4961, 0.5944], ["N", 0.9988, 0.8301, 0.5939], ["N", 0.9994, 0.3353, 0.5946], ["Ga", 0.1669, 0.6668, 0.5519], ["Ga", 0.3324, 0.0006, 0.5524], ["Ga", 0.1669, 0.1667, 0.5528], ["Ga", 0.3347, 0.5, 0.5523], ["Ga", 0.501, 0.8339, 0.5516], ["Ga", 0.4992, 0.332, 0.5533], ["Ga", 0.666, 0.6668, 0.5532], ["Ga", 0.8336, 0.9993, 0.5511], ["Ga", 0.6653, 0.1661, 0.5523], ["Ga", 0.8321, 0.499, 0.5522], ["Ga", 1.0, 0.8333, 0.5519], ["Ga", 0.0006, 0.3341, 0.5519], ["N", 0.0, 0.5, 0.5383], ["N", 0.1667, 0.8333, 0.5383], ["N", 0.0, 0.0, 0.5383], ["N", 0.1667, 0.3333, 0.5383], ["N", 0.3333, 0.6667, 0.5383], ["N", 0.3333, 0.1667, 0.5383], ["N", 0.5, 0.5, 0.5383], ["N", 0.6667, 0.8333, 0.5383], ["N", 0.5, 0.0, 0.5383], ["N", 0.6667, 0.3333, 0.5383], ["N", 0.8333, 0.6667, 0.5383], ["N", 0.8333, 0.1667, 0.5383], ["Ga", 0.0, 0.5, 0.4958], ["Ga", 0.1667, 0.8333, 0.4958], ["Ga", 0.0, 0.0, 0.4958], ["Ga", 0.1667, 0.3333, 0.4958], ["Ga", 0.3333, 0.6667, 0.4958], ["Ga", 0.3333, 0.1667, 0.4958], ["Ga", 0.5, 0.5, 0.4958], ["Ga", 0.6667, 0.8333, 0.4958], ["Ga", 0.5, 0.0, 0.4958], ["Ga", 0.6667, 0.3333, 0.4958], ["Ga", 0.8333, 0.6667, 0.4958], ["Ga", 0.8333, 0.1667, 0.4958], ["N", 0.1667, 0.6667, 0.482], ["N", 0.3333, 1.0, 0.482], ["N", 0.1667, 0.1667, 0.482], ["N", 0.3333, 0.5, 0.482], ["N", 0.5, 0.8333, 0.482], ["N", 0.5, 0.3333, 0.482], ["N", 0.6667, 0.6667, 0.482], ["N", 0.8333, 1.0, 0.482], ["N", 0.6667, 0.1667, 0.482], ["N", 0.8333, 0.5, 0.482], ["N", 0.0, 0.8333, 0.482], ["N", 1.0, 0.3333, 0.482], ["Ga", 0.1667, 0.6667, 0.4395], ["Ga", 0.3333, 1.0, 0.4395], ["Ga", 0.1667, 0.1667, 0.4395], ["Ga", 0.3333, 0.5, 0.4395], ["Ga", 0.5, 0.8333, 0.4395], ["Ga", 0.5, 0.3333, 0.4395], ["Ga", 0.6667, 0.6667, 0.4395], ["Ga", 0.8333, 1.0, 0.4395], ["Ga", 0.6667, 0.1667, 0.4395], ["Ga", 0.8333, 0.5, 0.4395], ["Ga", 0.0, 0.8333, 0.4395], ["Ga", 1.0, 0.3333, 0.4395], ["N", 0.0, 0.5, 0.4256], ["N", 0.1667, 0.8333, 0.4256], ["N", 0.0, 0.0, 0.4256], ["N", 0.1667, 0.3333, 0.4256], ["N", 0.3333, 0.6667, 0.4256], ["N", 0.3333, 0.1667, 0.4256], ["N", 0.5, 0.5, 0.4256], ["N", 0.6667, 0.8333, 0.4256], ["N", 0.5, 0.0, 0.4256], ["N", 0.6667, 0.3333, 0.4256], ["N", 0.8333, 0.6667, 0.4256], ["N", 0.8333, 0.1667, 0.4256], ["Ga", 0.0, 0.5, 0.3832], ["Ga", 0.1667, 0.8333, 0.3832], ["Ga", 0.0, 0.0, 0.3832], ["Ga", 0.1667, 0.3333, 0.3832], ["Ga", 0.3333, 0.6667, 0.3832], ["Ga", 0.3333, 0.1667, 0.3832], ["Ga", 0.5, 0.5, 0.3832], ["Ga", 0.6667, 0.8333, 0.3832], ["Ga", 0.5, 0.0, 0.3832], ["Ga", 0.6667, 0.3333, 0.3832], ["Ga", 0.8333, 0.6667, 0.3832], ["Ga", 0.8333, 0.1667, 0.3832], ["N", 0.1667, 0.6667, 0.3693], ["N", 0.3333, 1.0, 0.3693], ["N", 0.1667, 0.1667, 0.3693], ["N", 0.3333, 0.5, 0.3693], ["N", 0.5, 0.8333, 0.3693], ["N", 0.5, 0.3333, 0.3693], ["N", 0.6667, 0.6667, 0.3693], ["N", 0.8333, 1.0, 0.3693], ["N", 0.6667, 0.1667, 0.3693], ["N", 0.8333, 0.5, 0.3693], ["N", 0.0, 0.8333, 0.3693], ["N", 1.0, 0.3333, 0.3693], ["H", 0.3333, 1.0, 0.3472], ["H", 0.1667, 0.1667, 0.3472], ["H", 0.3333, 0.5, 0.3472], ["H", 0.5, 0.8333, 0.3472], ["H", 0.6667, 0.6667, 0.3472], ["H", 0.6667, 0.1667, 0.3472], ["H", 0.8333, 0.5, 0.3472], ["H", 0.0, 0.8333, 0.3472], ["H", 1.0, 0.3333, 0.3472], ["Ga", 0.0032, 0.5071, 0.0017], ["Ga", 0.1687, 0.8312, 0.0002], ["Ga", 0.9972, 0.9967, 0.9995], ["Ga", 0.1725, 0.332, 0.0011], ["Ga", 0.3361, 0.6657, 0.0012], ["Ga", 0.3335, 0.1709, 0.003], ["Ga", 0.501, 0.5039, 0.0004], ["Ga", 0.6676, 0.8348, 0.001], ["Ga", 0.5036, 0.0038, 0.9976], ["Ga", 0.6669, 0.3367, 0.9968], ["Ga", 0.8318, 0.6692, 0.9998], ["Ga", 0.8336, 0.167, 0.9985], ["N", 0.1719, 0.6678, 0.0153], ["N", 0.3353, 0.0017, 0.0127], ["N", 0.1615, 0.1619, 0.0146], ["N", 0.3331, 0.4978, 0.0154], ["N", 0.5021, 0.8373, 0.0134], ["N", 0.5036, 0.3382, 0.0141], ["N", 0.6667, 0.6685, 0.0148], ["N", 0.8344, 0.0029, 0.0144], ["N", 0.6692, 0.1715, 0.0128], ["N", 0.8325, 0.5025, 0.0131], ["N", 0.0021, 0.8325, 0.014], ["N", 0.0039, 0.3365, 0.0121], ["Ga", 0.1676, 0.6669, 0.0568], ["Ga", 0.334, 0.9995, 0.0557], ["Ga", 0.165, 0.1654, 0.0567], ["Ga", 0.3335, 0.4997, 0.0569], ["Ga", 0.5007, 0.8346, 0.0559], ["Ga", 0.502, 0.3351, 0.0561], ["Ga", 0.6667, 0.6668, 0.0565], ["Ga", 0.8337, 0.0008, 0.0562], ["Ga", 0.667, 0.1677, 0.0551], ["Ga", 0.832, 0.5001, 0.0557], ["Ga", 0.0001, 0.8332, 0.056], ["Ga", 0.0003, 0.3333, 0.0556], ["N", 0.0, 0.5, 0.0702], ["N", 0.1667, 0.8333, 0.0702], ["N", 0.0, 0.0, 0.0702], ["N", 0.1667, 0.3333, 0.0702], ["N", 0.3333, 0.6667, 0.0702], ["N", 0.3333, 0.1667, 0.0702], ["N", 0.5, 0.5, 0.0702], ["N", 0.6667, 0.8333, 0.0702], ["N", 0.5, 0.0, 0.0702], ["N", 0.6667, 0.3333, 0.0702], ["N", 0.8333, 0.6667, 0.0702], ["N", 0.8333, 0.1667, 0.0702], ["Ga", 0.0, 0.5, 0.1127], ["Ga", 0.1667, 0.8333, 0.1127], ["Ga", 0.0, 0.0, 0.1127], ["Ga", 0.1667, 0.3333, 0.1127], ["Ga", 0.3333, 0.6667, 0.1127], ["Ga", 0.3333, 0.1667, 0.1127], ["Ga", 0.5, 0.5, 0.1127], ["Ga", 0.6667, 0.8333, 0.1127], ["Ga", 0.5, 0.0, 0.1127], ["Ga", 0.6667, 0.3333, 0.1127], ["Ga", 0.8333, 0.6667, 0.1127], ["Ga", 0.8333, 0.1667, 0.1127], ["N", 0.1667, 0.6667, 0.1265], ["N", 0.3333, 1.0, 0.1265], ["N", 0.1667, 0.1667, 0.1265], ["N", 0.3333, 0.5, 0.1265], ["N", 0.5, 0.8333, 0.1265], ["N", 0.5, 0.3333, 0.1265], ["N", 0.6667, 0.6667, 0.1265], ["N", 0.8333, 1.0, 0.1265], ["N", 0.6667, 0.1667, 0.1265], ["N", 0.8333, 0.5, 0.1265], ["N", 0.0, 0.8333, 0.1265], ["N", 1.0, 0.3333, 0.1265], ["Ga", 0.1667, 0.6667, 0.169], ["Ga", 0.3333, 1.0, 0.169], ["Ga", 0.1667, 0.1667, 0.169], ["Ga", 0.3333, 0.5, 0.169], ["Ga", 0.5, 0.8333, 0.169], ["Ga", 0.5, 0.3333, 0.169], ["Ga", 0.6667, 0.6667, 0.169], ["Ga", 0.8333, 1.0, 0.169], ["Ga", 0.6667, 0.1667, 0.169], ["Ga", 0.8333, 0.5, 0.169], ["Ga", 0.0, 0.8333, 0.169], ["Ga", 1.0, 0.3333, 0.169], ["N", 0.0, 0.5, 0.1829], ["N", 0.1667, 0.8333, 0.1829], ["N", 0.0, 0.0, 0.1829], ["N", 0.1667, 0.3333, 0.1829], ["N", 0.3333, 0.6667, 0.1829], ["N", 0.3333, 0.1667, 0.1829], ["N", 0.5, 0.5, 0.1829], ["N", 0.6667, 0.8333, 0.1829], ["N", 0.5, 0.0, 0.1829], ["N", 0.6667, 0.3333, 0.1829], ["N", 0.8333, 0.6667, 0.1829], ["N", 0.8333, 0.1667, 0.1829], ["Ga", 0.0, 0.5, 0.2253], ["Ga", 0.1667, 0.8333, 0.2253], ["Ga", 0.0, 0.0, 0.2253], ["Ga", 0.1667, 0.3333, 0.2253], ["Ga", 0.3333, 0.6667, 0.2253], ["Ga", 0.3333, 0.1667, 0.2253], ["Ga", 0.5, 0.5, 0.2253], ["Ga", 0.6667, 0.8333, 0.2253], ["Ga", 0.5, 0.0, 0.2253], ["Ga", 0.6667, 0.3333, 0.2253], ["Ga", 0.8333, 0.6667, 0.2253], ["Ga", 0.8333, 0.1667, 0.2253], ["N", 0.1667, 0.6667, 0.2392], ["N", 0.3333, 1.0, 0.2392], ["N", 0.1667, 0.1667, 0.2392], ["N", 0.3333, 0.5, 0.2392], ["N", 0.5, 0.8333, 0.2392], ["N", 0.5, 0.3333, 0.2392], ["N", 0.6667, 0.6667, 0.2392], ["N", 0.8333, 1.0, 0.2392], ["N", 0.6667, 0.1667, 0.2392], ["N", 0.8333, 0.5, 0.2392], ["N", 0.0, 0.8333, 0.2392], ["N", 1.0, 0.3333, 0.2392], ["H", 0.3333, 1.0, 0.2613], ["H", 0.1667, 0.1667, 0.2613], ["H", 0.3333, 0.5, 0.2613], ["H", 0.5, 0.8333, 0.2613], ["H", 0.6667, 0.6667, 0.2613], ["H", 0.6667, 0.1667, 0.2613], ["H", 0.8333, 0.5, 0.2613], ["H", 0.0, 0.8333, 0.2613], ["H", 1.0, 0.3333, 0.2613], ["O", 0.6252, 0.4304, 0.7749], ["O", 0.7523, 0.3174, 0.7722], ["B", 0.398, 0.8146, 0.6606], ["O", 0.9269, 0.9504, 0.8267], ["B", 0.41, 0.5804, 0.9494], ["B", 0.2927, 0.2846, 0.9486], ["O", 0.4386, 0.4653, 0.83], ["O", 0.6166, 0.0526, 0.8038], ["O", 0.8487, 0.107, 0.8392], ["O", 0.0074, 0.9864, 0.7032], ["B", 0.5636, 0.5981, 0.7115], ["Y", 0.1482, 0.1235, 0.8944], ["O", 0.3769, 0.8163, 0.6897], ["B", 0.2891, 0.5589, 0.9015], ["Y", 0.5455, 0.3236, 0.685], ["O", 0.6575, 0.3483, 0.9573], ["B", 0.8166, 0.972, 0.835], ["Y", 0.5757, 0.9765, 0.8539], ["O", 0.6041, 0.6982, 0.6907], ["B", 0.6282, 0.2285, 0.8804], ["Y", 0.461, 0.4786, 0.769], ["Y", 0.543, 0.9682, 0.7207], ["Y", 0.9166, 0.8003, 0.7909], ["O", 0.1506, 0.8513, 0.7884], ["O", 0.6078, 0.1184, 0.8991], ["Y", 0.2842, 0.9696, 0.6806], ["O", 0.4694, 0.111, 0.7009], ["O", 0.688, 0.8989, 0.6482], ["O", 0.8429, 0.9234, 0.7608], ["B", 0.6302, 0.3124, 0.7792], ["B", 0.7449, 0.0308, 0.6603], ["O", 0.4016, 0.7887, 0.83], ["O", 0.8472, 0.5842, 0.8746], ["Y", 0.7941, 0.4921, 0.9217], ["O", 0.9693, 0.6465, 0.7693], ["O", 0.0077, 0.6741, 0.9233], ["O", 0.6947, 0.8598, 0.842], ["B", 0.3494, 0.3229, 0.8287], ["Y", 0.0205, 0.3462, 0.936], ["O", 0.1873, 0.6564, 0.7787], ["O", 0.9883, 0.5316, 0.6486], ["B", 0.8278, 0.8327, 0.958], ["O", 0.078, 0.3722, 0.8275], ["B", 0.0359, 0.8894, 0.7163], ["O", 0.4806, 0.5205, 0.9612], ["O", 0.0692, 0.0496, 0.7755], ["O", 0.1718, 0.9348, 0.7247], ["O", 0.881, 0.3734, 0.9069], ["O", 0.4325, 0.5474, 0.7235], ["O", 0.0506, 0.9131, 0.8779], ["O", 0.891, 0.4638, 0.8363], ["O", 0.6108, 0.8504, 0.7451], ["O", 0.3467, 0.915, 0.8624], ["O", 0.1213, 0.7832, 0.6486], ["Y", 0.0784, 0.1815, 0.8172], ["Y", 0.032, 0.4393, 0.8716], ["B", 0.2869, 0.2926, 0.7248], ["O", 0.7222, 0.0585, 0.6877], ["Y", 0.6802, 0.0043, 0.9311], ["O", 0.8138, 0.7002, 0.96], ["Y", 0.1013, 0.1686, 0.6721], ["O", 0.9282, 0.7521, 0.7144], ["B", 0.6451, 0.7943, 0.8956], ["O", 0.8434, 0.1517, 0.6452], ["O", 0.3, 0.5219, 0.8734], ["O", 0.5144, 0.1898, 0.789], ["O", 0.452, 0.9919, 0.7624], ["O", 0.179, 0.3622, 0.6474], ["B", 0.1061, 0.3666, 0.7265], ["O", 0.1796, 0.3052, 0.7372], ["O", 0.7813, 0.8935, 0.9029], ["Y", 0.4748, 0.1669, 0.932], ["O", 0.9561, 0.9523, 0.9604], ["O", 0.0553, 0.2614, 0.8969], ["O", 0.6255, 0.663, 0.8879], ["O", 0.1753, 0.5622, 0.9103], ["B", 0.0622, 0.669, 0.9493], ["O", 0.1611, 0.7896, 0.9616], ["Y", 0.4561, 0.4494, 0.8835], ["O", 0.3064, 0.2998, 0.6952], ["Y", 0.7977, 0.5168, 0.7408], ["O", 0.0402, 0.3248, 0.7005], ["O", 0.4944, 0.4715, 0.6505], ["O", 0.5492, 0.838, 0.8953], ["Y", 0.1761, 0.834, 0.8957], ["O", 0.4317, 0.9361, 0.6457], ["O", 0.2859, 0.5161, 0.7785], ["B", 0.1049, 0.7186, 0.7784], ["O", 0.3658, 0.6904, 0.6468], ["O", 0.3359, 0.2061, 0.9639], ["O", 0.1951, 0.3179, 0.9599], ["O", 0.3528, 0.6493, 0.9623], ["O", 0.9721, 0.9779, 0.6468], ["O", 0.3051, 0.2588, 0.8023], ["Y", 0.29, 0.5662, 0.8262], ["O", 0.004, 0.533, 0.9614], ["B", 0.9472, 0.0544, 0.77], ["Y", 0.8258, 0.8094, 0.6779], ["Y", 0.8389, 0.7805, 0.8662], ["O", 0.111, 0.4775, 0.7419], ["O", 0.7054, 0.8446, 0.9608], ["O", 0.2904, 0.1297, 0.6507], ["Y", 0.2829, 0.066, 0.7676], ["O", 0.871, 0.6663, 0.6487], ["O", 0.7512, 0.3697, 0.7067], ["O", 0.9329, 0.16, 0.7803], ["O", 0.3929, 0.5638, 0.9192], ["B", 0.5324, 0.0675, 0.7855], ["O", 0.6751, 0.3116, 0.6493], ["O", 0.6769, 0.6947, 0.769], ["Y", 0.823, 0.2634, 0.8132], ["O", 0.6605, 0.2174, 0.8525], ["O", 0.3704, 0.2692, 0.7425], ["O", 0.5203, 0.0191, 0.9579], ["B", 0.3027, 0.793, 0.8477], ["O", 0.8459, 0.171, 0.9587], ["O", 0.6292, 0.5214, 0.7151], ["O", 0.2755, 0.0366, 0.9124], ["O", 0.177, 0.6733, 0.8528], ["O", 0.5913, 0.3243, 0.8925], ["O", 0.2796, 0.2512, 0.8539], ["B", 0.6982, 0.8204, 0.7583], ["Y", 0.8551, 0.3219, 0.6762], ["B", 0.9941, 0.6601, 0.6504], ["O", 0.8503, 0.6572, 0.827], ["B", 0.1943, 0.5475, 0.7657], ["O", 0.3308, 0.3014, 0.9198], ["Y", 0.3605, 0.5202, 0.6751], ["B", 0.8609, 0.5624, 0.8454]]}, "definitions": "The barrier for holes is the channel's valence edge less the insulator's, and that for electrons is the insulator's conduction edge less the channel's. By our own rule, the glass's valence edge passes over one filled level for every 20 anions, which in oxides usually puts it 0.2 to 0.7 eV under the highest, and with nitrogen can put it further. Its conduction edge passes over up to as many empty levels that are spread over fewer than ten atoms.", "run_times": ["r²SCAN and HSE06 on the channel's crystal (4 atoms): 11 s on 16 vCPUs (Intel Xeon).", "melt, quench and vibrations of the glass with PET-MAD, 6 runs (110 atoms): 955 to 2,350 s each on 4 vCPUs (AMD EPYC, Intel Xeon).", "r²SCAN relaxation of the glass in the DFT code, 6 runs (110 atoms): 108 to 601 s each on 16 vCPUs (AMD EPYC, Intel Xeon).", "levels of the glass in the DFT code, once with HSE06 and twice with dielectric-dependent PBE0, 6 runs (110 atoms): 161 to 484 s each on 16 vCPUs (AMD EPYC, Intel Xeon).", "melt and quench of the insulator on the channel with PET-MAD, 10 runs (297 atoms): 706 to 1,628 s each on 16 vCPUs (AMD EPYC, Intel Xeon).", "r²SCAN relaxation of the stack in the DFT code, 10 runs (387 atoms): 352 to 535 s each on 16 vCPUs (AMD EPYC, Intel Xeon)."]}